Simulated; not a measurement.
{"formula": "Rb3Tm2SbTe6", "space_group": "C2/m", "property": "band gap", "method": {"name": "HSE06, without phonons or spin–orbit coupling", "program": "our DFT code", "known_error": "In our tests on six semiconductors with 4f electrons in the core, HSE06's gap was narrower than the measured one, mostly an edge of absorption, by 0.35 eV on average and by up to 0.6."}, "notes": ["Spin–orbit coupling, which is left out, may narrow this gap.", "In our tests on 257 tellurides, it took 0.2 eV off the gap in the median, and up to 0.6.", "HSE06's band edges were sought on its k-mesh, at points where the ground state's bands lie at or near their edges, and where its own levels pointed to a narrower gap. So a place that symmetry doesn't fix is usually taken from those bands, and is only rough.", "Real 4f levels can lie within the gap, and absorb light below it.", "The gap with spin–orbit coupling isn't calculated, since our PAW files with 4f electrons in the core are only scalar-relativistic.", "Coordinates of k are in the reciprocal axes of the conventional cell.", "The remaining notes are on the crystal's structure and ground state.", "Tm is calculated as trivalent, with its 4f electrons held in the core, so their moment and levels are left out. Its PAW file is pslibrary's, regenerated with an added f projector that was set by agreement with VASP.", "Tm's empty 4f level may really lie below the conduction band, and narrow the gap."], "values": {"band_gap_eV": 2.5, "gap_type": "indirect", "valence_top_at": "near k = (0.22, 0, −0.07)", "conduction_bottom_at": "zone-boundary point k = (0, 1, 0)", "least_direct_gap_eV": 2.62, "least_direct_gap_at": "near k = (0.14, 0.38, −0.17)", "band_gap_with_spin_orbit_eV": null}, "structure": {"cell": {"a": 7.727, "b": 13.384, "c": 8.791, "beta": 107.03}, "sites": [["Rb", "2a", 0, 0, 0], ["Rb", "4g", 0, 0.3343, 0], ["Tm", "4h", 0, 0.1668, 0.5], ["Sb", "2d", 0, 0.5, 0.5], ["Te", "4i", 0.2305, 0, 0.698], ["Te", "8j", 0.2339, 0.3322, 0.6984]], "relaxed_in": "r²SCAN+rVV10", "starting_structure": "a calculated one from the Alexandria database"}, "ground_state": {"method": "r²SCAN+rVV10", "program": "our DFT code", "energy_above_hull_meV_per_atom": 0, "band_gap_eV": 2.16, "magnetic_order_without_4f_moments": "none"}, "run_times": {"this_property": ["Our DFT code, HSE06 single point with band energies (12 atoms, 3×3×3 k-mesh, bands at 9 k-points): 4.2 min on 16 vCPUs (Intel Xeon)."]}}